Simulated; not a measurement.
{"formula": "TlSr2CoO5", "space_group": "Cmc2_1", "property": "orbital make-up of the electronic states", "method": {"name": "r²SCAN+U (U = 2.3 eV on Co), with Löwdin's projections of the states", "program": "our DFT code", "known_error": "In our tests on eleven compounds of Cr to Ni, VASP's U, which acts on other orbitals than our DFT code's, gave the d states 1 to 9 points more of the valence edge, in one made the lowest empty state another band's, and moved the d states' centre up by up to 0.4 eV and the anion's p down by up to 0.6 in the five where those were compared, while another choice of orbitals often changes a share by 10 to 60% of itself."}, "notes": ["Our DFT code projects the states on free atoms' orbitals, made orthogonal by Löwdin's method, and our own script averages over energy, so counts and shares are approximate.", "A shell's centre is the mean energy of the middle 80% of its filled states, over all its element's atoms, and its marks are the means around their 10% and 90% points. Its count includes its share of the bonds, so a formally empty shell has one too.", "What a shell has below the lowest energy that is counted, as in the 2s bands of N, O and F, is left out, so its count can be short.", "Energies are from the valence-band top, and states are counted down to −12 eV, or −17 for Tl 6s. A shell may have gaps between its marks, so its centre is a mean and needn't be a level. Weight in a distant band can pull a mark far out, and the centre too.", "The U lowers the filled states of the shell that it acts on and raises the empty ones, so these figures depend on its size.", "The shares of the highest filled and the lowest empty state are means over any states that are degenerate with them. Those within 0.3 eV can differ, since a flatter band nearby can outweigh that state.", "The rest of the states lies in shells that aren't named, such as most elements' outer s, or in no orbital, as between the atoms. Most metals' empty p shells aren't projected on, so their neighbours' counts and shares take in part of that weight.", "The empty d shell of Sr is projected on for the shares, and not for the counts.", "The d shell of Sr is wide enough to take in part of the neighbours' states, so its weight in the filled states can be too high.", "These states are calculated without spin–orbit coupling, which would split Tl 6p.", "The remaining notes are on the crystal's structure and ground state.", "In our tests on oxides, the gap in r²SCAN with a U missed measured ones by 0.5 eV on average, and was about as often too wide as too narrow.", "r²SCAN+U can choose the wrong magnetic order, or give one to a crystal that really has none."], "caution": "The crystal's structure or ground state is in some doubt; see the notes after the results.", "structure": {"cell": {"a": 3.436, "b": 13.966, "c": 10.529}, "sites": [["Tl", "4a", 0, 0.2086, 0], ["Sr", "4a", 0, 0.1044, 0.3373], ["Sr", "4a", 0, 0.1441, 0.7064], ["Co", "4a", 0, 0.4754, 0.5748], ["O", "4a", 0, 0.0405, -0.006], ["O", "4a", 0, 0.2828, 0.3556], ["O", "4a", 0, 0.3285, 0.6369], ["O", "4a", 0, 0.3719, 0.02], ["O", "4a", 0, 0.49, 0.2372]], "relaxed_in": "r²SCAN+U (U = 2.3 eV on Co)", "starting_structure": "a calculated one from the Alexandria database"}, "values": {"filled_shells": {"Tl 6s": {"electrons_per_atom": 0.9, "centre_eV": -5.27, "lower_mark_eV": -6.0, "upper_mark_eV": -3.6}, "Tl 6p": {"electrons_per_atom": 0.8, "centre_eV": -2.65, "lower_mark_eV": -4.2, "upper_mark_eV": -1.3}, "Co 3d": {"electrons_per_atom": 6.9, "centre_eV": -4.33, "lower_mark_eV": -6.2, "upper_mark_eV": -1.0}, "O 2p": {"electrons_per_atom": 5.1, "centre_eV": -1.86, "lower_mark_eV": -4.4, "upper_mark_eV": -0.5}}, "shares_within_0.3_eV_of_the_valence_band_top_percent": {"O 2p": 81, "Co 3d": 12, "Sr 4d": 2, "Tl 6p": 1, "the rest": 5}, "shares_within_0.3_eV_of_the_conduction_band_bottom_percent": {"Co 3d": 59, "O 2p": 21, "Tl 6s": 8, "Sr 4d": 3, "Tl 6p": 1, "the rest": 9}, "shares_of_the_highest_filled_state_percent": {"O 2p": 83, "Co 3d": 10, "Sr 4d": 1, "Tl 6p": 1, "the rest": 5}, "shares_of_the_lowest_empty_state_percent": {"O 2p": 28, "Tl 6s": 22, "Co 3d": 16, "Sr 4d": 2, "the rest": 31}}, "ground_state": {"method": "r²SCAN+U", "program": "our DFT code", "energy_above_hull_meV_per_atom": 37, "magnetic_order": "antiferromagnetic"}, "notes_on_the_results": {"notes": ["The remaining notes are on the crystal's structure and ground state.", "The electrons with a U may settle in several states, and this is the lowest that a search found in this cell."]}, "run_times": {"this_property": ["Our DFT code, r²SCAN+U single point with density of states, 2 runs (36 atoms, 48 k-points, 432-point k-mesh for the density of states, spin-polarised): 6.2 to 10 min each on 16 vCPUs (Intel Xeon).", "Of these, the runs added for the analysis of the shells (methods run: r²SCAN+U) used 2.8 vCPU-hours.", "Of these, the runs added for the analysis of the band edges (methods run: r²SCAN+U) used 99 vCPU-minutes.", "A calculation may also rest on runs that weren't added for it."]}}